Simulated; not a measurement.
{"formula": "NaAsF4", "space_group": "P2_1/c", "property": "electric field gradients and quadrupole couplings", "method": {"name": "r²SCAN+rVV10", "program": "dft", "known_error": "In our tests on 74 crystals, 83 quadrupole couplings of various elements lay typically 10% from the measured ones, and within 25% four times in five, though small ones can be far off."}, "notes": ["The gradients are for atoms at rest. Vzz is the tensor's principal value of largest size. A coupling is the size of eQVzz/h, for the isotope's tabulated quadrupole moment Q (Stone, IAEA, INDC(NDS)-0833, 2021). A site's number counts its element's sites in the structure's order.", "The remaining notes are on the crystal's structure and ground state.", "The gap of a halide in r²SCAN+rVV10 is typically 25 to 35% too narrow, by our tests."], "caution": "The crystal's structure or ground state is in some doubt; see the notes after the results.", "structure": {"cell": {"a": 7.812, "b": 5.448, "c": 8.255, "beta": 94.13}, "sites": [["Na", "4e", 0.1422, 0.1901, 0.1634], ["As", "4e", 0.3179, 0.6958, 0.3453], ["F", "4e", 0.1194, 0.6365, 0.8386], ["F", "4e", 0.1696, 0.0751, 0.9067], ["F", "4e", 0.2709, 0.569, 0.1491], ["F", "4e", 0.3907, 0.5239, 0.7305]], "relaxed_in": "r²SCAN+rVV10", "starting_structure": "a guess, made by putting other elements into another crystal's structure, and relaxing or resizing it with learned potentials"}, "values": {"sites": {"Na": {"Vzz_1e21_V_per_m2": 0.65, "asymmetry": 0.67, "isotope": "23Na", "quadrupole_coupling_size_MHz": 1.63, "highest_NQR_line_MHz": 0.873}, "As": {"Vzz_1e21_V_per_m2": -22.7, "asymmetry": 0.28, "Vzz_axis": "at 43° to its shortest bond (to F)", "isotope": "75As", "quadrupole_coupling_size_MHz": 170, "highest_NQR_line_MHz": 86.3}, "F1": {"Vzz_1e21_V_per_m2": 15.4, "asymmetry": 0.07}, "F2": {"Vzz_1e21_V_per_m2": 9.51, "asymmetry": 0.14}, "F3": {"Vzz_1e21_V_per_m2": 16.2, "asymmetry": 0.08}, "F4": {"Vzz_1e21_V_per_m2": 11.4, "asymmetry": 0.13}}}, "ground_state": {"method": "r²SCAN+rVV10", "program": "dft", "energy_above_hull_meV_per_atom": 0, "magnetic_order": "none"}, "notes_on_the_results": {"notes": ["By Löwdin's projections, As's p orbital along the axis of Vzz holds 0.76 electrons, and the two across it 0.48 each on average. These counts move charge from anions to cations, so they compare only between sites with like neighbours, and to about 0.03 electron. In our tests such counts followed large changes of a gradient, but not always those of about 10%.", "The remaining notes are on the crystal's structure and ground state.", "Learned potentials relaxed some other structures of this formula and put them higher, and DFT didn't calculate them, so one may still be lower."]}, "run_times": {"this_property": ["r²SCAN+rVV10 single point with electric field gradients (24 atoms, 120 k-points): 15 s on 16 vCPUs (Intel Xeon).", "r²SCAN+rVV10 single point (24 atoms, 120 k-points): 25 s on 16 vCPUs (Intel Xeon).", "Together these used 11 vCPU-minutes."]}}